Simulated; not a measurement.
{"formula": "Y2Ir4GeSi3", "space_group": "P-4m2", "property": "relaxed structure and formation energy", "method": {"name": "r²SCAN", "program": "our DFT code", "known_error": "On alloys and other crystals with few anions or none in our tests, it missed measured formation enthalpies by 0.05 eV per atom and volumes by 1.5% on average. Its competing phases and elements may have used any of our builds. Put on one zero, their energies agreed within 0.13 meV per atom in nine of ten, but about one magnetic run in fifty ended in another state."}, "notes": ["A learned potential took the relaxation's first steps, and DFT finished it. No distortion of lower symmetry was looked for, except any that an order of spins or orbitals brings, so the crystal may be unstable against one.", "The values with spin–orbit coupling rest on a further run, with no atom moved. All the others leave it out. In our tests on six compounds, our DFT code and VASP differed by 0.01 eV per atom on average in the coupling's effect on the formation energy.", "The hull is built from a list of measured and predicted phases of these elements, in the same method. Most of those were relaxed by a learned potential and then loosely by DFT, which in a few left the potential's cell as it was.", "In our tests the cohesive energies of 22 transition metals missed by 0.4 eV per atom on average, and a compound carries its elements' errors in proportion.", "The states at the Fermi level are averaged over about 0.1 eV.", "A label such as Ir1 counts that element's sites, in the structure's order.", "The formation energy is relative to hcp Y (ferromagnetic in r²SCAN, unlike the real metal; the moments lower that metal by about 40 meV per Y atom), fcc Ir, diamond Ge and diamond Si.", "Our list of phases has no other structure of this formula, so none was compared."], "values": {"formation_energy_eV_per_atom": -1.073, "energy_above_hull_meV_per_atom": 21, "cohesive_energy_eV_per_atom": 6.53, "band_gap_eV": 0.0, "states_at_fermi_level_per_eV_per_atom": 0.42, "unenhanced_sommerfeld_coefficient_mJ_per_K2_per_mol_of_atoms": 0.98, "density_g_per_cm3": 10.89, "volume_Å3_per_atom": 16.83, "magnetic_order": "none", "formation_energy_with_spin_orbit_eV_per_atom": -1.061, "band_gap_with_spin_orbit_eV": 0.0, "states_at_fermi_level_with_spin_orbit_per_eV_per_atom": 0.45, "dimensions_of_bonding": 3, "is_polar": false, "nearest_neighbours_Å": {"Ir–Si": 2.35, "Ir–Ge": 2.45, "Y–Ir": 3.13}, "neighbours": {"Y": "8 Ir (4 at 3.13 and 4 at 3.23 Å), 6 Si (4 at 3.16 and 2 at 3.20 Å) and 2 Ge at 3.20 Å [1 more Si at 3.76 Å]", "Ir1 and Ir2": "4 Si at 2.43 Å, 4 Ir at 2.92 Å and 4 Y at 3.23 Å", "Ir3": "3 Si (1 at 2.35 and 2 at 2.45 Å), 2 Ge at 2.45 Å and 4 Y at 3.13 Å", "Ge": "4 Ir at 2.45 Å, 4 Si at 2.92 Å and 4 Y at 3.20 Å", "Si1": "4 Ir at 2.45 Å, 4 Ge at 2.92 Å and 4 Y at 3.20 Å [distorted cuboctahedron]", "Si2": "5 Ir (1 at 2.35 and 4 at 2.43 Å) and 4 Y at 3.16 Å [1 more Y at 3.76 Å]"}, "shortest_distances_of_other_pairs_Å": {"Si–Si": 3.87}, "lowest_mixture_of_other_formulas": [{"formula": "YIr2Si2", "space_group": "I4/mmm", "share_of_atoms": 0.5, "formation_energy_eV_per_atom": -1.175, "structure_is_from": "the Materials Project"}, {"formula": "YIr2GeSi", "space_group": "P4/nmm", "share_of_atoms": 0.5, "formation_energy_eV_per_atom": -1.011, "structure_is_from": "OQMD"}], "energy_above_that_mixture_meV_per_atom": 21}, "structure": {"cell": {"a": 4.13, "c": 9.867}, "sites": [["Y", "2g", 0, 0.5, 0.2523], ["Ir", "1a", 0, 0, 0], ["Ir", "1b", 0.5, 0.5, 0], ["Ir", "2g", 0, 0.5, 0.6331], ["Ge", "1c", 0.5, 0.5, 0.5], ["Si", "1d", 0, 0, 0.5], ["Si", "2g", 0, 0.5, 0.871]], "relaxed_in": "r²SCAN", "before_relaxation": {"source": "a calculated one from the Alexandria database", "space_group": "P-4m2", "cell": {"a": 4.16, "c": 9.919}, "sites": [["Y", "2g", 0, 0.5, 0.2527], ["Ir", "1a", 0, 0, 0], ["Ir", "1b", 0.5, 0.5, 0], ["Ir", "2g", 0, 0.5, 0.6326], ["Ge", "1c", 0.5, 0.5, 0.5], ["Si", "1d", 0, 0, 0.5], ["Si", "2g", 0, 0.5, 0.8705]]}}, "notes_on_the_results": {"notes": ["No lower state came from starting with parallel or opposed spins."]}, "run_times": {"relaxation_and_ground_state": ["The learned potential PET-MAD, first guess at the structure, which DFT may not use (10 atoms): 13 s on 4 vCPUs (AMD EPYC).", "Our DFT code, r²SCAN single point, 11 runs: from 9 s (10 atoms, 196 k-points, light settings) to 46 s (20 atoms, 98 k-points, spin-polarised, light settings) on 4 vCPUs (AMD EPYC), summing to 3.9 min.", "Our DFT code, r²SCAN single point (20 atoms, 108 k-points, spin-polarised, light settings): 24 s on 16 vCPUs (AMD EPYC).", "Our DFT code, r²SCAN relaxation (10 atoms, 256 k-points, 4 steps): 10 s on 16 vCPUs (AMD EPYC).", "Our DFT code, r²SCAN single point with band energies (10 atoms, 256 k-points, bands at 144 k-points): 12 s on 16 vCPUs (AMD EPYC).", "Our DFT code, r²SCAN single point with density of states (10 atoms, 147 k-points, 1,176-point k-mesh for the density of states): 21 s on 4 vCPUs (AMD EPYC).", "Our DFT code, r²SCAN+SOC single point with density of states (10 atoms, 147 k-points, 1,176-point k-mesh for the density of states): 26 s on 16 vCPUs (AMD EPYC).", "Together these used 37 vCPU-minutes."]}}